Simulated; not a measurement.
{"formula": "CaYCo2Si4", "space_group": "Amm2", "property": "plasma frequency and Fermi velocity", "method": {"name": "r²SCAN", "program": "The DFT code and BoltzTraP2 26.3.1", "known_error": "In our tests on 28 metals, its plasma frequencies missed the measured ones by 13% in the median and were mostly too high, most of all in the magnets Fe and FeSn, at 1.7 and 2.6 times the measured."}, "notes": ["BoltzTraP2 interpolated the bands from 264 irreducible k-points. The sums over the Fermi surface are at 300 K, without spin–orbit coupling. The plasma frequency is Drude's, unscreened. All electrons are taken to have one mean free path λ, which isn't calculated. Correlations that make electrons heavier are left out.", "The remaining notes are on the crystal's structure and ground state.", "r²SCAN puts the magnetic metals Cr, Fe and Co too low in energy beside many of their compounds, so one that has been made can seem unstable, most of all where that element is among its competing phases."], "values": {"plasma_frequency_eV": 4.33, "rms_fermi_velocity_1e5_m_per_s": 4.76, "resistivity_times_mean_free_path_1e-16_ohm_m2": 13.3, "lowest_plasma_frequency_eV": 2.59, "highest_plasma_frequency_eV": 5.24, "resistivity_times_mean_free_path_along_best_axis_1e-16_ohm_m2": 9.0, "resistivity_times_mean_free_path_along_worst_axis_1e-16_ohm_m2": 34.3}, "structure": {"cell": {"a": 3.925, "b": 4.087, "c": 16.314}, "sites": [["Ca", "2a", 0, 0, 0], ["Y", "2b", 0.5, 0, 0.2165], ["Co", "2a", 0, 0, 0.7857], ["Co", "2b", 0.5, 0, 0.4262], ["Si", "2a", 0, 0, 0.3552], ["Si", "2a", 0, 0, 0.6512], ["Si", "2b", 0.5, 0, 0.5644], ["Si", "2b", 0.5, 0, 0.8559]], "relaxed_in": "r²SCAN", "starting_structure": "a calculated one from the Open Quantum Materials Database"}, "ground_state": {"method": "r²SCAN", "program": "dft", "energy_above_hull_meV_per_atom": 50, "magnetic_order": "none"}, "notes_on_the_results": {"notes": ["The plasma frequency is 5.24 eV along a, 4.69 along b and 2.59 along c, with a root mean square of 4.33. On their own k-mesh, these sums have 0.52 states per eV and atom at the Fermi level.", "The resistivity times λ is 9.00 × 10⁻¹⁶ Ω m² along a, 11.8 along b and 34.3 along c, with a harmonic mean of 13.3."]}, "run_times": {"this_property": ["r²SCAN single point with band energies (8 atoms, 320 k-points, bands at 102 k-points): 27 s on 4 vCPUs (AMD EPYC).", "r²SCAN single point with band energies, 2 runs (8 atoms, 320 k-points): 16 s (bands at 264 k-points) and 22 s (bands at 320 k-points) on 16 vCPUs.", "BoltzTraP2, band interpolation and Boltzmann transport, 2 runs (8 atoms, 6 bands): 4 s (102 irreducible k-points) and 5 s (264 irreducible k-points) on 4 vCPUs (AMD EPYC).", "Together these used 13 vCPU-minutes."]}}